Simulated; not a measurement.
{"formula": "Sr2MgO2Cl2", "space_group": "I4/mmm", "property": "electric field gradients and quadrupole couplings", "method": {"name": "r²SCAN", "program": "dft", "known_error": "In our tests on 74 crystals, 83 quadrupole couplings of various elements lay typically 10% from the measured ones, and within 25% four times in five, though small ones can be far off."}, "notes": ["The gradients are for atoms at rest. Vzz is the tensor's principal value of largest size. A coupling is the size of eQVzz/h, for the isotope's tabulated quadrupole moment Q (Stone, IAEA, INDC(NDS)-0833, 2021).", "The remaining notes are on the crystal's structure and ground state.", "The gap in r²SCAN is typically 20 to 30% too narrow, by our tests."], "caution": "Some of these results are doubtful; see the notes after them.", "structure": {"cell": {"a": 4.077, "c": 15.145}, "sites": [["Sr", "4e", 0, 0, 0.3936], ["Mg", "2a", 0, 0, 0], ["O", "4c", 0, 0.5, 0], ["Cl", "4e", 0, 0, 0.1794]], "relaxed_in": "r²SCAN", "starting_structure": "a calculated one from the Open Quantum Materials Database"}, "values": {"sites": {"Sr": {"Vzz_1e21_V_per_m2": 0.93, "asymmetry": 0.0, "isotope": "87Sr", "quadrupole_coupling_size_MHz": 6.83, "highest_NQR_line_MHz": 1.14}, "Mg": {"Vzz_1e21_V_per_m2": 4.82, "asymmetry": 0.0, "isotope": "25Mg", "quadrupole_coupling_size_MHz": 23.2, "highest_NQR_line_MHz": 6.96}, "O": {"Vzz_1e21_V_per_m2": -1.48, "asymmetry": 0.81, "isotope": "17O", "quadrupole_coupling_size_MHz": 0.916, "highest_NQR_line_MHz": 0.25}, "Cl": {"Vzz_1e21_V_per_m2": 0.97, "asymmetry": 0.0, "Vzz_axis": "along c (towards a neighbouring Mg)", "isotope": "35Cl", "quadrupole_coupling_size_MHz": 1.91, "highest_NQR_line_MHz": 0.957}}}, "ground_state": {"method": "r²SCAN", "program": "dft", "energy_above_hull_meV_per_atom": 32, "magnetic_order": "none"}, "notes_on_the_results": {"notes": ["By Löwdin's projections, Cl's p orbital along the axis of Vzz holds 1.83 electrons, and the two across it 1.83 each on average. These counts move charge from anions to cations, so they compare only between sites with like neighbours, and to about 0.03 electron. In our tests an imbalance of under 0.2 electron followed the gradient poorly.", "Where the asymmetry is near 1, Vzz's sign and axis say little."]}, "run_times": {"this_property": ["r²SCAN single point with electric field gradients (7 atoms, 400 k-points): 9 s on 4 vCPUs (Intel Xeon).", "r²SCAN single point (7 atoms, 400 k-points): 11 s on 4 vCPUs (Intel Xeon).", "Together these used 80 vCPU-seconds."]}}